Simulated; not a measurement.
{"material": "amorphous Hf₀.₆Ga₀.₄O₁.₅₄N₀.₁₇ on GaN", "family": "amorphous insulators on GaN and silicon carbide", "design": {"channel": "GaN", "host": "Hf", "guest": "Ga", "share": 0.4, "nitrogen": 0.1}, "what": "one cell of amorphous Hf₀.₆Ga₀.₄O₁.₅₄N₀.₁₇", "formula": "Ga16Hf24N6O63", "method": "Quenched from the melt with the learned potential PET-MAD, which also gave the vibrations, and relaxed with its cell in r²SCAN (our DFT code). The gap with vibrations is from one snapshot, so its difference from the gap at rest is noisy. A gap is at Γ. It passes over one filled level for every 20 anions, and up to as many empty ones that are spread over fewer than ten atoms. The optical permittivity is from r²SCAN in VASP.", "check_against_measurements": {"summary": "Barriers for holes were compared with 18 photoemission values from three groups, mostly of simple oxides on GaN. A change of insulator within one group's values was 0.63 eV off, against 1.03 eV for predicting no change, but among the metal oxides alone it was hardly better than predicting no change. Barriers for electrons failed the same check (1.6 eV off, no better than no change), and oxynitrides, the interface's own dipole and the other properties are unchecked.", "properties": {"barrier for holes": {"bar": "missed, with an error in a change of 0.63 eV, where 0.5 was allowed and predicting no change gives 1.03", "least_change_taken_as_resolved": "0.65 eV"}}, "failed": {"barrier for electrons": "an error in a change of 1.63 eV, against a bar of 0.50 and 1.60 for predicting no change"}}, "known_limit": "Against 12 measured cases on GaN and SiC, ten of this method's conduction edges were within about 0.8 eV, as often high as low. MgO's was about 3 eV too low, and that of an oxide of Al and Ti 1.5 eV too high. So a change in the barrier for electrons between insulators was no better than predicting none.", "caveats": ["By our own rule, a cell is partly crystallised if its cations' strongest Bragg peak is over half a perfect crystal's. Glassy ones have 0.15 to 0.4 of it, and some lie between.", "The hybrid's gaps of these glasses can miss those of real films by about 2 eV either way. Silica's is 9.9 eV against a measured 8.9 (Afanas'ev and Stesmans, 2000), and MgO's barriers on GaN are 2.3 eV for holes and 0.1 for electrons, against a measured 1.2 and 2.8 (Supardan and colleagues, 2019)."], "quench_ps": 13.8, "partly_crystallised": false, "density_g_cm3": 7.534, "optical_permittivity_zz": 4.036, "gap_ev": {"r2scan": 3.388, "hse06": 4.433, "dielectric_dependent_pbe0": 5.155, "dielectric_dependent_pbe0_with_vibrations": 4.82}, "cations": {"Ga": {"anions_around": 4.438, "median_bond_angstrom": 1.893}, "Hf": {"anions_around": 6.125, "median_bond_angstrom": 2.098}}, "largest_force_left_ev_angstrom": 0.038, "structure_from_learned_potential": {"lattice_angstrom": [[11.273, 0.0, 0.0], [0.0, 11.273, 0.0], [0.0, 0.0, 11.273]], "sites_fractional": [["Hf", 0.0729, 0.9538, 0.8964], ["Ga", 0.3376, 0.0886, 0.5656], ["Hf", 0.9482, 0.5406, 0.0661], ["O", 0.0558, 0.6429, 0.1693], ["Ga", 0.646, 0.8268, 0.3345], ["O", 0.8499, 0.9769, 0.1648], ["Ga", 0.0879, 0.0941, 0.383], ["O", 0.7513, 0.7494, 0.4388], ["O", 0.0137, 0.0897, 0.0201], ["N", 0.1578, 0.2803, 0.7858], ["O", 0.2354, 0.2216, 0.0845], ["Hf", 0.3308, 0.9207, 0.7968], ["O", 0.5453, 0.6375, 0.5771], ["O", 0.0747, 0.4237, 0.9944], ["O", 0.6992, 0.764, 0.1952], ["O", 0.7126, 0.8102, 0.781], ["Hf", 0.799, 0.3646, 0.5389], ["O", 0.399, 0.2092, 0.6591], ["Ga", 0.8741, 0.4579, 0.3091], ["Hf", 0.0145, 0.399, 0.8096], ["Ga", 0.8523, 0.9145, 0.4273], ["Ga", 0.4197, 0.7771, 0.192], ["N", 0.4304, 0.0538, 0.8794], ["O", 0.6393, 0.3513, 0.788], ["O", 0.0482, 0.8588, 0.0511], ["O", 0.6087, 0.8985, 0.0126], ["O", 0.3811, 0.4882, 0.7159], ["Ga", 0.6097, 0.256, 0.1146], ["Hf", 0.8175, 0.9712, 0.7614], ["O", 0.2347, 0.0132, 0.0145], ["O", 0.6574, 0.0748, 0.7228], ["Hf", 0.5066, 0.5113, 0.4378], ["O", 0.5392, 0.5986, 0.8603], ["O", 0.8552, 0.5041, 0.8993], ["Hf", 0.5788, 0.5009, 0.7134], ["O", 0.205, 0.8152, 0.8795], ["Hf", 0.1337, 0.3495, 0.1511], ["O", 0.6239, 0.4232, 0.5491], ["Hf", 0.8655, 0.6835, 0.8212], ["O", 0.2576, 0.7497, 0.1858], ["Hf", 0.635, 0.0321, 0.5435], ["Hf", 0.7002, 0.7411, 0.6081], ["O", 0.793, 0.9286, 0.5865], ["O", 0.8, 0.9852, 0.9377], ["O", 0.9613, 0.0765, 0.7531], ["N", 0.1369, 0.9792, 0.2677], ["Hf", 0.2454, 0.3261, 0.3971], ["Hf", 0.2711, 0.1683, 0.9128], ["O", 0.5762, 0.5359, 0.2832], ["O", 0.7777, 0.2082, 0.1543], ["O", 0.1062, 0.2439, 0.311], ["O", 0.27, 0.5929, 0.9665], ["Hf", 0.2855, 0.0623, 0.1768], ["O", 0.7526, 0.7117, 0.981], ["O", 0.8098, 0.5474, 0.1817], ["O", 0.4749, 0.153, 0.1173], ["O", 0.9716, 0.8075, 0.3947], ["O", 0.4255, 0.3532, 0.4201], ["O", 0.8891, 0.7113, 0.6381], ["N", 0.1951, 0.0433, 0.789], ["O", 0.7183, 0.1874, 0.5041], ["O", 0.3235, 0.1735, 0.3226], ["Ga", 0.5981, 0.7616, 0.912], ["O", 0.6509, 0.1886, 0.9588], ["O", 0.1735, 0.1303, 0.5311], ["Ga", 0.4991, 0.0142, 0.0294], ["Hf", 0.2063, 0.5717, 0.5892], ["Hf", 0.7753, 0.1505, 0.3276], ["O", 0.8502, 0.3061, 0.3748], ["O", 0.5643, 0.8615, 0.5654], ["O", 0.2345, 0.4341, 0.2634], ["O", 0.223, 0.3939, 0.5601], ["O", 0.0967, 0.5322, 0.7247], ["O", 0.3029, 0.7084, 0.67], ["Ga", 0.4801, 0.2067, 0.3605], ["Hf", 0.6422, 0.5919, 0.1345], ["Hf", 0.1563, 0.7117, 0.0317], ["Hf", 0.3631, 0.6359, 0.8322], ["O", 0.9465, 0.8505, 0.817], ["O", 0.4892, 0.7749, 0.3462], ["O", 0.929, 0.0655, 0.4015], ["O", 0.0078, 0.6557, 0.9366], ["N", 0.8663, 0.5165, 0.4598], ["O", 0.3519, 0.5975, 0.4665], ["O", 0.3535, 0.9366, 0.6213], ["O", 0.613, 0.2446, 0.2852], ["O", 0.973, 0.4048, 0.1914], ["Ga", 0.9331, 0.6632, 0.4866], ["Ga", 0.7593, 0.8658, 0.0759], ["Ga", 0.7405, 0.379, 0.9165], ["Hf", 0.5401, 0.1879, 0.8139], ["O", 0.4762, 0.0855, 0.4713], ["O", 0.4154, 0.9393, 0.1606], ["O", 0.6449, 0.4135, 0.0518], ["O", 0.91, 0.3509, 0.673], ["N", 0.6993, 0.9818, 0.3706], ["O", 0.7282, 0.5893, 0.7187], ["Ga", 0.0133, 0.9786, 0.1535], ["Ga", 0.1012, 0.145, 0.6969], ["O", 0.8751, 0.2823, 0.911], ["O", 0.4486, 0.7966, 0.8498], ["Ga", 0.3048, 0.3372, 0.716], ["Hf", 0.8425, 0.1399, 0.0078], ["Hf", 0.4047, 0.7768, 0.5213], ["Hf", 0.1407, 0.7717, 0.3268], ["O", 0.4994, 0.6873, 0.0822], ["O", 0.2646, 0.8291, 0.4272], ["O", 0.1042, 0.6406, 0.4627], ["O", 0.3965, 0.2911, 0.8682]]}, "structure_after_r2scan": {"lattice_angstrom": [[11.213, -0.22, -0.07], [-0.22, 11.387, 0.045], [-0.07, 0.045, 11.21]], "sites_fractional": [["Hf", 0.0639, 0.9608, 0.8951], ["Ga", 0.3362, 0.0841, 0.5652], ["Hf", 0.9567, 0.54, 0.0693], ["O", 0.0562, 0.6557, 0.1728], ["Ga", 0.6502, 0.8231, 0.3329], ["O", 0.8495, 0.9929, 0.1688], ["Ga", 0.0915, 0.0885, 0.3837], ["O", 0.7488, 0.747, 0.4429], ["O", 0.0179, 0.1034, 0.0241], ["N", 0.159, 0.279, 0.7849], ["O", 0.2425, 0.2195, 0.085], ["Hf", 0.3244, 0.9196, 0.7953], ["O", 0.5436, 0.6349, 0.5799], ["O", 0.0735, 0.421, 0.9937], ["O", 0.712, 0.7643, 0.1964], ["O", 0.7045, 0.8131, 0.7834], ["Hf", 0.7948, 0.3639, 0.539], ["O", 0.3988, 0.2085, 0.6551], ["Ga", 0.8775, 0.4572, 0.3104], ["Hf", 0.0204, 0.3957, 0.8098], ["Ga", 0.8555, 0.9174, 0.4313], ["Ga", 0.423, 0.7785, 0.1898], ["N", 0.4305, 0.0509, 0.8771], ["O", 0.641, 0.3512, 0.7887], ["O", 0.0351, 0.8662, 0.051], ["O", 0.6104, 0.9009, 0.012], ["O", 0.3797, 0.4828, 0.7136], ["Ga", 0.6083, 0.255, 0.1129], ["Hf", 0.81, 0.9716, 0.7638], ["O", 0.2352, 0.0106, 0.0179], ["O", 0.6571, 0.0738, 0.7211], ["Hf", 0.5095, 0.516, 0.4362], ["O", 0.5309, 0.5983, 0.8609], ["O", 0.8553, 0.5069, 0.9056], ["Hf", 0.5749, 0.4983, 0.7167], ["O", 0.1884, 0.8258, 0.8758], ["Hf", 0.1324, 0.3382, 0.1468], ["O", 0.6218, 0.4257, 0.5514], ["Hf", 0.8606, 0.6859, 0.8277], ["O", 0.2594, 0.7593, 0.1824], ["Hf", 0.6354, 0.0282, 0.5403], ["Hf", 0.6973, 0.7412, 0.6128], ["O", 0.7946, 0.928, 0.5895], ["O", 0.8109, 0.9829, 0.9437], ["O", 0.9596, 0.0775, 0.7581], ["N", 0.1384, 0.9784, 0.2684], ["Hf", 0.2493, 0.3221, 0.3911], ["Hf", 0.2782, 0.1662, 0.9154], ["O", 0.582, 0.5395, 0.2818], ["O", 0.7829, 0.217, 0.1546], ["O", 0.1075, 0.2357, 0.3055], ["O", 0.2614, 0.6067, 0.9665], ["Hf", 0.2946, 0.0611, 0.1773], ["O", 0.7458, 0.7115, 0.9815], ["O", 0.8131, 0.5424, 0.1776], ["O", 0.4683, 0.1537, 0.1079], ["O", 0.9708, 0.8116, 0.3988], ["O", 0.4307, 0.3551, 0.4172], ["O", 0.8853, 0.7096, 0.6412], ["N", 0.1959, 0.0452, 0.7884], ["O", 0.7156, 0.1868, 0.5005], ["O", 0.3268, 0.1707, 0.3268], ["Ga", 0.5866, 0.7597, 0.9197], ["O", 0.6504, 0.1787, 0.9604], ["O", 0.1745, 0.1272, 0.5316], ["Ga", 0.503, 0.0144, 0.0269], ["Hf", 0.203, 0.5659, 0.5786], ["Hf", 0.7806, 0.1499, 0.325], ["O", 0.8541, 0.3058, 0.3769], ["O", 0.5619, 0.8596, 0.5671], ["O", 0.241, 0.4249, 0.2533], ["O", 0.2194, 0.3894, 0.5519], ["O", 0.1099, 0.527, 0.7273], ["O", 0.2998, 0.7018, 0.6647], ["Ga", 0.4848, 0.2094, 0.3702], ["Hf", 0.6477, 0.5919, 0.1303], ["Hf", 0.1559, 0.7282, 0.0288], ["Hf", 0.3554, 0.6287, 0.8274], ["O", 0.9401, 0.8526, 0.8151], ["O", 0.4919, 0.768, 0.345], ["O", 0.9315, 0.0685, 0.4088], ["O", 0.0076, 0.6597, 0.9394], ["N", 0.8604, 0.517, 0.4591], ["O", 0.3509, 0.592, 0.4628], ["O", 0.3486, 0.933, 0.6197], ["O", 0.614, 0.2337, 0.2822], ["O", 0.9868, 0.4149, 0.2015], ["Ga", 0.9247, 0.666, 0.4872], ["Ga", 0.7622, 0.8708, 0.0762], ["Ga", 0.7437, 0.3812, 0.9179], ["Hf", 0.5422, 0.1852, 0.8098], ["O", 0.4771, 0.0832, 0.475], ["O", 0.4243, 0.9409, 0.1634], ["O", 0.6431, 0.4099, 0.0498], ["O", 0.9068, 0.355, 0.6744], ["N", 0.7023, 0.9782, 0.3723], ["O", 0.7226, 0.5924, 0.7284], ["Ga", 0.0147, 0.9873, 0.1532], ["Ga", 0.1018, 0.144, 0.6962], ["O", 0.8738, 0.2838, 0.9112], ["O", 0.4356, 0.7927, 0.8537], ["Ga", 0.3045, 0.3326, 0.7102], ["Hf", 0.8426, 0.1427, 0.0114], ["Hf", 0.4028, 0.7734, 0.5193], ["Hf", 0.1343, 0.7727, 0.3211], ["O", 0.5057, 0.6909, 0.0826], ["O", 0.267, 0.8227, 0.4214], ["O", 0.0973, 0.6401, 0.4589], ["O", 0.4036, 0.2879, 0.864]]}, "run_times": ["r²SCAN and HSE06 on the channel's crystal in our DFT code (4 atoms): 11 s on 16 vCPUs (Intel Xeon).", "melt, quench and vibrations of the glass with PET-MAD, 6 runs (109 atoms): 2,004 to 2,450 s each on 4 vCPUs (AMD EPYC).", "r²SCAN relaxation of the glass in our DFT code, 6 runs (109 atoms): 331 to 1,352 s each on 16 vCPUs (Intel Xeon).", "levels of the glass in our DFT code, once with HSE06 and twice with dielectric-dependent PBE0, 6 runs (109 atoms): 667 to 1,414 s each on 16 vCPUs (Intel Xeon).", "melt and quench of the insulator on the channel with PET-MAD, 10 runs (285 atoms): 552 to 1,284 s each on 16 vCPUs (AMD EPYC, Intel Xeon).", "r²SCAN relaxation of the stack in our DFT code, 10 runs (375 atoms): 332 to 1,032 s each on 16 vCPUs (AMD EPYC, Intel Xeon)."]}